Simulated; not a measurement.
{"step": "Rh(acac)3* → Rh(acac)2* + acac*", "covered_by": "acac*, 1 in the cell, or 0.6 a nm²", "abbreviations": {"acac": "acetylacetonate, C5H7O2"}, "face": "Rh(111)", "about": "Part of a network of reactions for the thermal atomic layer deposition of Rh on itself. The slab was cut from the crystal at rev-vdW-DF2's lattice (a = 3.811 Å), and is 6.6 Å thick, with its lowest 50% of atoms held. In rev-vdW-DF2's tests of this slab with Cl, CO and an adatom, a finer k-mesh than the energies' moved an energy of adsorption by up to 0.01 eV (0.6%), a wider cell (where the site was the same) by 0.04 eV (2.1%), and more held layers by 0.06 eV (3.0%), where the percentages are of those energies' mean size. The clean slab has no moment in rev-vdW-DF2, but r²SCAN+rVV10 has a magnetic state that is 3 meV an atom lower, which isn't used.", "method": "Plane-wave PAW DFT in our DFT code. rev-vdW-DF2 made the structures and vibrations, from starts that learned potentials proposed, and r²SCAN+rVV10, optB88-vdW and RPBE are single points on those structures. optB88-vdW is close kin to rev-vdW-DF2, so their agreement shows little. RPBE has no dispersion, so it binds large fragments too weakly, to the slab and to each other. A star marks what is adsorbed. Energies are electronic, with no zero-point energy unless they say so. PET-MAD ran with D3 dispersion. The slab is Rh100, with its lowest 50 atoms held, in a cell of 1.57 nm² by 27.5 Å, with a dipole correction. Its k-mesh is 2×2 shifted for structures and 3×3 for energies, which are extrapolated from a Gaussian smearing of 0.2 eV. Each energy had a search for lower electronic states. rev-vdW-DF2's also tested for a magnet, and the other methods have spin only where it found one. In a bond or a structure the slab's atoms are marked (s) and the layer's (l), and z is from the slab's highest atom under the layer alone. Atoms count as bonded within 1.22 times the sum of their covalent radii plus 0.1 Å, and hollows of different stacking aren't told apart. Wavenumbers are with the slab held still, so by the reduced mass the stretch of a bond to one of its atoms is too low, by up to about half where that atom is much the lighter. The layer is held still too, so the stretch of a heavy atom's bond to one of its light atoms can be several times too low. The layer's copies are spectators, and whatever the equation names is added to them. Every structure has that same count, which stay whole on the slab but are arranged anew, and its energy is taken against the layer alone, as its own search arranged it, which needn't be the lowest way. What is added can squeeze the spectators into the rest of a small cell, which can cost more than on a wide face at this coverage. Only a metal atom that is added, bare or in a complex, may bond to spectators, and not if one of its ligands is their like. Any other bond to one counts as another species, and so as another step. Whether such a layer would form, or last at a process's temperature, isn't tested here. Each reactant and product is at its lowest found, in a cell of its own with the whole layer. But Rh(acac)3* was sought by landing the free molecule, so a lower form may lie behind a barrier. A path may pass through such a form, and the values still count from the given one.", "the_layer_alone_in_rev-vdW-DF2": {"copies_by_their_bonds": {"C to 1 Rh (×3); O to 1 Rh; O to 2 Rh": 1}}, "search": "The learned potential PET-MAD began 32 scans, tried tops in 80 further arrangements of the spectators, and refined the lowest. DFT tried 2 of its lowest paths, and a lower one may exist. Moves between sites, of the spectators too, are taken to be faster than the step.", "known_errors": ["Against 15 barriers of small molecules on Ru, Rh, Ir and NiAl, derived from measurements (three are those of functionals that match molecular beams, one of them RPBE), the mean absolute error was 0.41 eV (46% of the mean size) in rev-vdW-DF2, 0.50 (55%) in r²SCAN+rVV10, 0.35 (39%) in optB88-vdW and 0.16 (18%) in RPBE. On average rev-vdW-DF2 put the 7 from the gas 0.56 eV (77%) too low, the 5 splittings on the surface 0.29 eV (31%) too low and the 3 recombinations 0.28 eV (22%) too high. In rev-vdW-DF2, 29 differences between them of over 0.2 eV (0.87 on average) were 58% off, and 86% had the right sign. So rev-vdW-DF2 missed our pass mark (0.2 eV and 25%, with differences under 50% off and 85% right in sign). RPBE met it. Trends between faces are barely tested. No measured case had a halogen, a precursor or a large ligand, or was on Mo or a silicide.", "In all 26 whole reactions that were checked against tabulated enthalpies (of metal halides, carbonyls and RuO₄), all four methods put the way from the gaseous precursor to the film too far uphill, by a mean 1.6 to 1.9 eV a molecule (47% to 57% of the mean size). Their spread doesn't show this error, and how it's shared among the steps is unknown.", "That check is of clean faces. Among spectators only two values were checked, water's binding among O on Ru and CO's barrier to burning among O on Rh (with 0.44 of a layer, against the measured 0.5), and the mean absolute error was 0.18 eV (20% of the mean size) in rev-vdW-DF2, 0.33 (37%) in r²SCAN+rVV10, 0.18 (21%) in optB88-vdW and 0.27 (30%) in RPBE. These are too few for a pass.", "A lower arrangement may exist. A fragment that is no step's reactant has seldom had such a start.", "Of 161 random states and tops on covered faces, a search twice as long from another seed found one lower by over 0.1 eV for 29 (18%), by 1.12 eV at most, and only a higher one for 25. It found one for 1 of the 2 that had none.", "In 14 random cases with no spin in the narrower cells, VASP's r²SCAN+rVV10 gave the saddles' heights over their two ends within 0.008 eV of this program's on average (1.0% of their mean size), and 0.04 eV at worst."], "outcome": "The top is a saddle that was converged on DFT's forces, with a negative curvature along its mode. DFT relaxations from its two sides gave the structures before and after it. Those could stop at 0.05 eV/Å, so either may be a shelf and no true minimum. The Rh–O distance is already 2.43 Å in the minimum before this saddle, which is past what counts as a bond. ", "top_above_the_reactants_eV": {"covered": {"r²SCAN+rVV10": 1.69, "optB88-vdW": 1.63, "RPBE": 1.55}}, "top_above_the_free_molecule_eV": {"covered": {"r²SCAN+rVV10": -1.64, "optB88-vdW": -1.02, "RPBE": 3.5, "signs": "differ, but only by RPBE's"}}, "rates": {"about": "By transition-state theory, at kT/h over the highest in free energy of the top and the two sides, with no tunnelling, diffusion or count of equivalent paths. Where two fragments meet, a constant is per site, and is to be multiplied by both coverages. The adsorbate's atoms vibrate harmonically on a rigid slab, with imaginary modes and those under 50 cm⁻¹ raised to that, which understates the entropy of what is loosely bound. They leave out the layer's own vibrations and the entropy of its arrangements. The products apart have no energy here, so no rise to them is counted.", "°C": [200, 300, 400], "forward": {"rev-vdW-DF2_zero_point_change_to_the_top_eV": -0.07, "rev-vdW-DF2_prefactor_over_the_top_at_300_°C_per_s": "2.2e+13", "log10_rate_constant_per_s": {"rev-vdW-DF2": [-2.3, 0.5, 2.5], "r²SCAN+rVV10": [-3.9, -0.8, 1.3], "optB88-vdW": [-3.3, -0.3, 1.8], "RPBE": [-2.4, 0.4, 2.4], "range": [1.6, 1.3, 1.2], "range_without_RPBE": [1.6, 1.3, 1.2]}}, "from_the_gas": {"about": "Of an ideal gas that is trapped at every collision, and then either leaves or takes this step, on 15 sites a nm². It assumes a free way to where the path begins, which may be a ready hole in the layer, so the real chance may be orders of magnitude lower.", "collisions_per_site_and_s_at_10_Pa": [4000.0, 3700.0, 3400.0], "log10_chance_per_collision_if_the_way_in_is_free": {"rev-vdW-DF2": [0.0, -0.3, -1.3], "r²SCAN+rVV10": [0.0, 0.0, 0.0], "optB88-vdW": [0.0, -0.1, -0.9], "RPBE": [-45.5, -39.1, -34.6], "range": [45.5, 39.1, 34.6], "range_without_RPBE": [0.0, 0.3, 1.3]}}}, "in_rev-vdW-DF2": {"apart": {"Rh(acac)3*": "C to 1 Rh (×5); O to 1 Rh (×3)"}, "along_the_path": {"before": {"eV_against_the_top_on_the_structures_mesh": -0.32, "parting_Rh1–O43_Å": 2.43, "bonded": "C to 1 Rh (×5); O to 1 Rh (×2); O to 2 Rh"}, "top": {"eV_against_the_top_on_the_structures_mesh": 0.0, "parting_Rh1–O43_Å": 2.85, "bonded": "Rh to 1 Rh; C to 1 Rh (×5); C to 3 Rh; O to 1 Rh (×2)"}, "after": {"eV_against_the_top_on_the_structures_mesh": -0.78, "parting_Rh1–O43_Å": 3.19, "bonded": "Rh to 1 Rh; C to 1 Rh (×6); O to 1 Rh (×2); O to 2 Rh"}}, "at_the_top": {"bonds_to_the_slab_Å": {"Rh1–Rh(s)": [3.09], "C6–Rh(s)": [2.39], "C8–Rh(s)": [2.32, 2.5, 2.51], "C10–Rh(s)": [2.11], "C34–Rh(s)": [2.18], "O35–Rh(s)": [2.08], "C36–Rh(s)": [2.18], "C38–Rh(s)": [2.23], "O43–Rh(s)": [2.05]}, "own_bonds_Å": {"C2–C6": 1.51, "Rh1–O7": 1.96, "C6–O7": 1.28, "C6–C8": 1.46, "C8–C10": 1.48, "C10–C11": 1.51, "Rh1–O15": 2.0, "C10–O15": 1.35, "C16–C20": 1.51, "Rh1–O21": 2.0, "C20–O21": 1.28, "C20–C22": 1.4, "C22–C24": 1.41, "C24–C25": 1.51, "Rh1–O29": 2.0, "C24–O29": 1.28, "C30–C34": 1.51, "C34–O35": 1.34, "C34–C36": 1.48, "C36–C38": 1.45, "C38–C39": 1.52, "C38–O43": 1.33}, "bader_charge_e": -0.95, "bader_charges_e": {"Rh1": 1.0, "C2": 0.0, "C6": 0.71, "O7": -1.02, "C8": -0.16, "C10": 0.53, "C11": 0.03, "O15": -0.99, "C16": 0.02, "C20": 0.73, "O21": -1.05, "C22": -0.06, "C24": 0.76, "C25": 0.02, "O29": -1.05, "C30": 0.02, "C34": 0.55, "C36": -0.1, "C38": 0.62, "C39": 0.01, "O43": -1.01}, "work_function_eV": {"the_layer_alone": 4.95, "with_it": 4.07}, "wavenumbers_cm-1": "97i 40 48 55 65 77 80 94 105 109 117 129 145 155 169 174 178 183 190 193 197 201 214 224 229 231 237 253 259 274 284 291 296 326 329 342 370 389 411 425 447 449 457 459 507 529 540 564 568 604 631 644 664 676 764 793 799 850 853 922 922 930 947 948 969 976 983 984 985 991 995 1003 1008 1011 1012 1082 1112 1145 1170 1182 1188 1236 1254 1263 1311 1331 1332 1334 1338 1339 1347 1380 1384 1391 1394 1396 1398 1409 1410 1416 1416 1417 1422 1428 1433 1443 1501 1526 2712 2838 2870 2889 2906 2935 2938 2946 2948 2957 2975 2981 3001 3009 3010 3012 3035 3043 3051 3063 3096", "to_the_nearest_spectators_Å": ["H37–O(l) 2.22"]}}, "notes": ["The clean face's top is no saddle.", "In RPBE the reactant lies above the free molecule at this structure, so barriers and rates from that state mean little there."], "doubts": ["The barrier to getting through the layer from the gas has no estimate here, and may be what limits this step.", "Some of these results are doubtful; see the notes after them."], "notes_on_the_results": {"doubts": ["The clean face's top has a moment, but r²SCAN+rVV10 would make the whole slab a magnet. So that method ran without spin, and its energy includes rev-vdW-DF2's change with spin, of -0.07 eV."]}, "run_times": ["a search for a fragment's layers with the learned potential PET-MAD (226 atoms): 5,466 s on 16 vCPUs (AMD EPYC).", "anneals by molecular dynamics, and relaxations with a learned potential, and not DFT (114 atoms): 126 s on one shared H100.", "relaxations with a learned potential, and not DFT (114 atoms): 2 s on one shared H100.", "rev-vdW-DF2 relaxation of a slab in our DFT code, 5 runs (114 atoms): 169 to 388 s each on 16 vCPUs (AMD EPYC).", "rev-vdW-DF2 single point on a slab in our DFT code, with a search for lower electronic states, 2 runs (114 atoms): 245 to 1,282 s each on 16 vCPUs (AMD EPYC, Intel Xeon).", "a search for a fragment's poses with the learned potential PET-MAD (143 atoms): 920 s on 16 vCPUs (AMD EPYC).", "a search for a step's saddles with the learned potential PET-MAD, 3 runs (143 to 157 atoms): 3,641 to 6,968 s each on 16 vCPUs (AMD EPYC, Intel Xeon).", "a search for a fragment's poses among spectators with the learned potential PET-MAD (157 atoms): 820 s on 16 vCPUs (Intel Xeon).", "rev-vdW-DF2 search for a saddle and its ends in our DFT code, with the learned potential PET-MAD choosing the steps, 3 runs (157 atoms): 2,122 to 25,108 s each on 16 vCPUs (AMD EPYC, Intel Xeon).", "r²SCAN+rVV10 single point on a slab in our DFT code, with a search for lower electronic states, 2 runs (114 to 157 atoms): 376 to 861 s each on 16 vCPUs (AMD EPYC, Intel Xeon).", "optB88-vdW single point on a slab in our DFT code, with a search for lower electronic states, 2 runs (114 to 157 atoms): 127 to 299 s each on 16 vCPUs (AMD EPYC, Intel Xeon).", "RPBE single point on a slab in our DFT code, with a search for lower electronic states, 2 runs (114 to 157 atoms): 92 to 140 s each on 16 vCPUs (AMD EPYC).", "rev-vdW-DF2 single point on a slab in our DFT code, with a search for lower electronic states (157 atoms): 850 s on 32 vCPUs (AMD EPYC).", "rev-vdW-DF2 force constants of an adsorbate by finite differences in our DFT code, 7 runs (157 atoms): 3,051 to 9,388 s each on 16 vCPUs (AMD EPYC, Intel Xeon).", "a run of our DFT code that needed more memory (157 atoms): 11,016 s on 16 vCPUs (Intel Xeon).", "rev-vdW-DF2 force constants of an adsorbate by finite differences in our DFT code (157 atoms): 2,946 s on 32 vCPUs (AMD EPYC)."]}